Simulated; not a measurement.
{"formula": "Ca2AgBi", "space_group": "P4/mmm", "property": "plasma frequency and Fermi velocity", "method": {"name": "r²SCAN+rVV10", "program": "The DFT code and BoltzTraP2 26.3.1", "known_error": "In our tests on 28 metals, its plasma frequencies missed the measured ones by 13% in the median and were mostly too high, most of all in the magnets Fe and FeSn, at 1.7 and 2.6 times the measured."}, "notes": ["BoltzTraP2 interpolated the bands from 180 irreducible k-points. The sums over the Fermi surface are at 300 K, without spin–orbit coupling. The plasma frequency is Drude's, unscreened. All electrons are taken to have one mean free path λ, which isn't calculated. Correlations that make electrons heavier are left out."], "caution": "The crystal's structure or ground state is in some doubt; see the notes after the results.", "structure": {"cell": {"a": 5.179, "c": 4.054}, "sites": [["Ca", "2e", 0, 0.5, 0.5], ["Ag", "1a", 0, 0, 0], ["Bi", "1c", 0.5, 0.5, 0]], "relaxed_in": "r²SCAN+rVV10", "starting_structure": "a calculated one from the Alexandria database"}, "values": {"plasma_frequency_eV": 3.23, "rms_fermi_velocity_1e5_m_per_s": 6.37, "resistivity_times_mean_free_path_1e-16_ohm_m2": 32.7, "lowest_plasma_frequency_eV": 2.52, "highest_plasma_frequency_eV": 4.31, "resistivity_times_mean_free_path_along_best_axis_1e-16_ohm_m2": 19.1, "resistivity_times_mean_free_path_along_worst_axis_1e-16_ohm_m2": 50.7}, "ground_state": {"method": "r²SCAN+rVV10", "program": "dft", "energy_above_hull_meV_per_atom": 128, "magnetic_order": "none"}, "notes_on_the_results": {"notes": ["The plasma frequency is 2.52 eV in the ab plane and 4.31 along c, with a root mean square of 3.23. On their own k-mesh, these sums have 0.27 states per eV and atom at the Fermi level.", "The resistivity times λ is 50.7 × 10⁻¹⁶ Ω m² in the ab plane and 19.1 along c, with a harmonic mean of 32.7.", "The remaining notes are on the crystal's structure and ground state.", "Another structure of this formula, one from the Materials Project in space group Fm-3m, lies 34 meV per atom below the crystal."]}, "run_times": {"this_property": ["r²SCAN+rVV10 single point with band energies, 3 runs (4 atoms, 384 k-points): from 6 s (bands at 80 k-points) to 23 s (bands at 320 k-points) on 4 vCPUs, summing to 38 s.", "BoltzTraP2, band interpolation and Boltzmann transport, 2 runs (4 atoms, 3 bands): 7 s (80 irreducible k-points) and 9 s (180 irreducible k-points) on 4 vCPUs (AMD EPYC).", "Together these used 3.6 vCPU-minutes."]}}